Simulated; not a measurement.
{"formula": "Ca3Fe4V6O24", "space_group": "P-1", "property": "orbital make-up of the electronic states", "method": {"name": "r²SCAN+U (U = 2.5 eV on Fe and 1 eV on V), with Löwdin's projections of the states", "program": "our DFT code", "known_error": "In our tests on eleven compounds of Cr to Ni, VASP's U, which acts on other orbitals than our DFT code's, gave the d states 1 to 9 points more of the valence edge, in one made the lowest empty state another band's, and moved the d states' centre up by up to 0.4 eV and the anion's p down by up to 0.6 in the five where those were compared, while another choice of orbitals often changes a share by 10 to 60% of itself."}, "notes": ["Our DFT code projects the states on free atoms' orbitals, made orthogonal by Löwdin's method, and our own script averages over energy, so counts and shares are approximate.", "A shell's centre is the mean energy of the middle 80% of its filled states, over all its element's atoms, and its marks are the means around their 10% and 90% points. Its count includes its share of the bonds, so a formally empty shell has one too.", "What a shell has below the lowest energy that is counted, as in the 2s bands of N, O and F, is left out, so its count can be short.", "Energies are from the valence-band top, and states are counted down to −12 eV. A shell may have gaps between its marks, so its centre is a mean and needn't be a level. Weight in a distant band can pull a mark far out, and the centre too.", "The U lowers the filled states of the shell that it acts on and raises the empty ones, so these figures depend on its size.", "The shares of the highest filled and the lowest empty state are means over any states that are degenerate with them. Those within 0.3 eV can differ, since a flatter band nearby can outweigh that state.", "The rest of the states lies in shells that aren't named, such as most elements' outer s, or in no orbital, as between the atoms. Most metals' empty p shells aren't projected on, so their neighbours' counts and shares take in part of that weight.", "The empty d shell of Ca is projected on for the shares, and not for the counts.", "The d shell of Ca is wide enough to take in part of the neighbours' states, so its weight in the filled states can be too high.", "The remaining notes are on the crystal's structure and ground state.", "In our tests on oxides, the gap in r²SCAN with a U missed measured ones by 0.5 eV on average, and was about as often too wide as too narrow.", "r²SCAN+U can choose the wrong magnetic order, or give one to a crystal that really has none."], "structure": {"cell": {"a": 6.768, "b": 8.535, "c": 9.957, "alpha": 106.28, "beta": 105.99, "gamma": 104.67}, "sites": [["Ca", "1a", 0, 0, 0], ["Ca", "2i", 0.2992, 0.8145, 0.2971], ["Fe", "2i", 0.0462, 0.7063, 0.5257], ["Fe", "2i", 0.3743, 0.4568, 0.1028], ["V", "2i", 0.1141, 0.5948, 0.8349], ["V", "2i", 0.2052, 0.1592, 0.7584], ["V", "2i", 0.394, 0.249, 0.3659], ["O", "2i", 0.0073, 0.2099, 0.6448], ["O", "2i", 0.0752, 0.552, 0.6445], ["O", "2i", 0.1247, 0.5196, 0.1506], ["O", "2i", 0.1647, 0.8014, 0.923], ["O", "2i", 0.1765, 0.9486, 0.6834], ["O", "2i", 0.2028, 0.217, 0.9397], ["O", "2i", 0.2433, 0.313, 0.466], ["O", "2i", 0.2384, 0.0412, 0.2419], ["O", "2i", 0.3348, 0.5398, 0.9254], ["O", "2i", 0.3621, 0.7571, 0.519], ["O", "2i", 0.4311, 0.368, 0.2579], ["O", "2i", 0.4536, 0.2839, 0.7687]], "relaxed_in": "r²SCAN+U (U = 2.5 eV on Fe and 1 eV on V)", "starting_structure": "a calculated one from the Materials Project"}, "values": {"filled_shells": {"Fe 3d": {"electrons_per_atom": 5.6, "centre_eV": -5.55, "lower_mark_eV": -6.5, "upper_mark_eV": -1.7}, "V 3d": {"electrons_per_atom": 2.9, "centre_eV": -3.06, "lower_mark_eV": -4.4, "upper_mark_eV": -1.6}, "O 2p": {"electrons_per_atom": 4.9, "centre_eV": -2.15, "lower_mark_eV": -4.2, "upper_mark_eV": -0.4}}, "shares_within_0.3_eV_of_the_valence_band_top_percent": {"O 2p": 88, "Fe 3d": 7, "V 3d": 2, "Ca 3d": 1, "the rest": 2}, "shares_within_0.3_eV_of_the_conduction_band_bottom_percent": {"Fe 3d": 77, "V 3d": 14, "O 2p": 7, "the rest": 1}, "shares_of_the_highest_filled_state_percent": {"O 2p": 86, "Fe 3d": 9, "V 3d": 2, "the rest": 2}, "shares_of_the_lowest_empty_state_percent": {"Fe 3d": 74, "V 3d": 18, "O 2p": 5, "the rest": 1}}, "ground_state": {"method": "r²SCAN+U", "program": "our DFT code", "energy_above_hull_meV_per_atom": 14, "magnetic_order": "antiferromagnetic"}, "run_times": {"this_property": ["Our DFT code, r²SCAN+U single point with density of states, 2 runs (37 atoms, 48 k-points, 504-point k-mesh for the density of states, spin-polarised): 14 min each on 16 vCPUs (AMD EPYC).", "Of these, the runs added for the analysis of the shells (methods run: r²SCAN+U) used 3.8 vCPU-hours.", "Of these, the runs added for the analysis of the band edges (methods run: r²SCAN+U) used 3.8 vCPU-hours.", "A calculation may also rest on runs that weren't added for it."]}}